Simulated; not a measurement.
{"title": "A matched pair for the selective deposition of Ru: Ru(EtCp)₂, with AcOH as the inhibitor, on oxidised Co and on SiOCH", "precursor": "Ru(EtCp)₂ [bis(ethylcyclopentadienyl)ruthenium]", "inhibitor": "AcOH [acetic acid]", "co-reactant": "H₂ [hydrogen]", "series": ["Selective deposition: Ru(EtCp)₂ [bis(ethylcyclopentadienyl)ruthenium], after AcOH [acetic acid], on two surfaces. The first is each member in turn, and the second is methylated amorphous SiO₂ (a model of SiOCH), with 2.8 Si–CH₃ and 1.4 OH per nm²", "Selective deposition: Ru(EtCp)₂ [bis(ethylcyclopentadienyl)ruthenium], after each inhibitor, on two surfaces. The first is wurtzite CoO(0001) with 5.7 bridging OH per nm² (a model of cobalt's native oxide), and the second is methylated amorphous SiO₂ (a model of SiOCH), with 2.8 Si–CH₃ and 1.4 OH per nm²"], "method": "Plane-wave PAW DFT, on periodic slabs. Learned potentials quenched any glass and proposed the poses and paths, and r²SCAN+rVV10 refined the lowest, so it gives the structures, bond lengths and charges. The other functionals' energies are single points on those structures, with hybrids only where the slab has a gap. A lower pose or path may exist, and only a few sorts of first reaction were searched. On a layer those were up to three sorts at what is left of the surface, and one attack on the inhibitor.", "known_errors": "Such calculations failed our test of whether they predict a measured selectivity. A kinetic rule, which we fixed beforehand, turned their energies into a call of growth on one surface, on the other, or with no selectivity. It was right for 22 of 50 published cases (44%), where always saying “no selectivity” is right for 25. Of the 25 selective cases it got 6 and had 3 backwards, and it called 9 of the other 25 selective. Where all the functionals agreed it was right for 19 of 38. On 24 further cases it got 11, as does that same guess. This tests the slabs, the energies and that rule together, and says nothing of any one energy's accuracy. The simpler comparisons of rates that are given here weren't tested themselves, and neither they nor the methods' agreement should be read as a forecast of whether or where a film grows. Each surface is one small, ideal patch, which is taken to stay as it is. A rate is that of the most reactive site that was found, however scarce, so a face with few such sites can seem as reactive as one with many. Steps, grain boundaries, dirt, later reactions, the precursor's decomposition in the gas and the growth of nuclei are left out, so a ratio of first steps' rates isn't a film's selectivity. This method's transition states missed our check against measurements: r²SCAN+rVV10 put 18 of 19, mostly of small molecules on silicon and metals, lower against the gas than experiments do, and was off by 0.38 eV on average (76% of their mean size, or 3.7 decades in a rate at 250 °C), and rev-vdW-DF2 by 0.30 eV (59%). A second check judged r²SCAN+rVV10's mean errors by pass marks that we fixed beforehand. Its measurements are mostly of small molecules, and its desorptions mostly of weakly bound ones, near 200 K. The 55 free-energy barriers to desorption from metals were 22% off, mostly too high, which passes, but is no better than guessing one value for all (rev-vdW-DF2 was 30% off, mostly too low, and misses). Without Au and Ag r²SCAN+rVV10's error is 32%, which would miss. The 31 on bare oxides and graphite were 18% off, which passes (rev-vdW-DF2 was 29% off, and misses). The 20 prefactors of desorption were 1.5 decades off, mostly too high, which only just passes, but is no better than guessing one value for all. The 16 free-energy barriers to a first reaction on metals were 26% off, mostly too low, which misses (rev-vdW-DF2 was 26% off, mostly too low, and misses). The 14 free-energy barriers to a layer's decomposition on metals were 51% off, mostly too high, which misses, and is no better than guessing one value for all (rev-vdW-DF2 was 50% off, and misses). The worst was four times too high, in a perfect layer that left its fragments no free site, and 3 more layers gave no value. The 10 chances that a precursor reacts at a collision were 4.2 decades off, too high in 8, which misses, and is no better than guessing one value for all (rev-vdW-DF2 was 4.0 decades off, too high in 8, and misses). About half of those references are our estimates from the dose that saturates a face, whereas the calculation is for its best site. The 12 chances that H₂ or CH₄ reacts at a collision with a metal were 1.6 decades off, too high in 12, which passes (rev-vdW-DF2 was 1.0 decades off, too high in 10, and passes). The 43 full layers' densities were 27% off, which misses. On metals the outcome was right for 42 of 43 molecules that react on heating, and 18 of 27 that leave whole, which misses. Another 5 of its slowest cases hadn't ended. No rate was checked for a precursor of Mo, Ru or Hf, on a native oxide, or for any precursor on a layer. On the cobalt oxide, rev-vdW-DF2 and optB88-vdW nearly close the slab's gap (to 0.1 and 0.2 eV, against 0.9 in r²SCAN+rVV10 and 2.6 in HSE06-D3(BJ)), so their values there deserve less trust. For two layers' loss by heat they put the products 0.4 to 1.1 eV (18 to 36%) below r²SCAN+rVV10's, where HSE06-D3(BJ) put them 0.3 eV above. The SiOCH slab may not be in its lowest form. ", "definitions": "Energies are electronic ones, in eV, with no zero-point term. A binding energy, a top and a reaction energy count from the surface and the molecule apart, and are negative where they lie lower. A reaction's top is its highest saddle, or what stands in for one, and its products may lie higher still. Its barrier is that top above the whole molecule's bound state, as it's given. No barrier was searched between that state and the gas or a path's start, so the desorption barrier is taken as the binding's size. A reaction's values are those of the site where its path was followed, and its product may lie lower at another. A table of the fastest reaction's rates takes each method's own fastest at each temperature. But on a layer each reaction's way in from the gas was followed too, and gives the top where it's the harder step. A layer's loss counts from the intact layer, with any co-reactant apart. It's that of one of the better-held molecules, so a weaker one may go sooner, and the last ones later. A method that has no value for it is given r²SCAN+rVV10's in the fates. Those and the uptakes are a freshly dosed layer's, before any co-reactant. A star marks what is bound to the surface, and ·H a molecule or ligand that has taken up a hydrogen.", "rates": {"about": "Rates are by transition-state theory, from each named method's energies on r²SCAN+rVV10's structures, with a value for each temperature. The spread is the range of the methods' logarithms. rev-vdW-DF2 and optB88-vdW are close kin, so their agreement shows little. Gases are ideal, with their translation, rigid rotation, symmetry number and spin. Calculated vibrations are r²SCAN+rVV10's harmonic ones, of the whole molecule and of the surface's light atoms that it engages. A small imaginary one counts as real, and any under 50 cm⁻¹ is raised to that. Estimated vibrations come from a rule of ours, which turns a gas's rigid motions into soft vibrations and is fitted to calculated ones, so their prefactors are only typical ones. On 919 calculated states, most of them outside that fit, it misses the free energy's thermal part by 12% on average (about 13-fold in a rate at 280 °C), and by far more with bulky ligands, so it's shifted to match a like calculated state where there is one. For a bulky precursor that is bonded or reacting on an insulator's layer, that shift instead comes from fits of ours to how tightly its structure is held, made on about 4,000 calculated states. With each face left out in turn, they miss those states' thermal part by 5% on average (about threefold in a rate at 250 °C). They're less sure in the most crowded states, and at a top that is no saddle. Every site is taken to cover 0.2 nm², to match the calculated one, to ignore its neighbours and to trap each molecule that strikes it while it's empty. Desorption follows from that by detailed balance. “At once” marks a constant over kT/h, about 10¹³ s⁻¹, where this theory fails and no spread is given. A reaction's rate is how fast an unreacted site is converted for good, if that were its only reaction. A product can fall back until its by-product leaves, or until a further step uses it up, which is assumed to take a second. Only the time that a site spends unreacted is counted, so a rate can exceed that step's. A reaction with no barrier, whose product lies below the bound molecule, is taken straight from the gas, with no wait as that molecule, so its rate is an upper limit. A layer's group that leaves as a molecule counts as lost only once it's in the gas. The rate includes the wait for a molecule, so it can't exceed the collisions, and methods that all reach that limit may still differ on the barrier. Tunnelling, other conformers and a weakly bound molecule's free gliding are left out, so the spread isn't the whole error. These are single steps on an ideal face, and not rates of growth.", "celsius": [150, 250, 350], "pressures_Pa": {"precursor": 10, "inhibitor": 100, "co-reactant": 100}}, "surfaces": {"oxidised Co": {"is": "wurtzite CoO(0001) with 5.7 bridging OH per nm² (a model of cobalt's native oxide)", "note": "A real native oxide is disordered, has the metal beneath it, and is closer to Co(OH)₂ and rock-salt CoO, whose Co has six bonds. Wurtzite stands in for those because a rock-salt slab had several orbital states within about 0.1 eV, between which repeated runs differed. No Hubbard U is applied to Co.", "slab's_band_edges_from_the_vacuum_eV": {"r²SCAN+rVV10": {"highest_filled": -4.19, "lowest_empty": -3.25}, "HSE06-D3(BJ)": {"highest_filled": -5.26, "lowest_empty": -2.65}}}, "SiOCH": {"is": "methylated amorphous SiO₂ (a model of SiOCH), with 2.8 Si–CH₃ and 1.4 OH per nm²", "note": "This is one patch of 1.5 nm² of one glass, whose sites differ from each other and from other patches'. It has strained small rings, and hollows about 5 Å deep. Its methyls are all on top, where a real low-k film also has them inside, and often pores.", "slab's_band_edges_from_the_vacuum_eV": {"r²SCAN+rVV10": {"highest_filled": -7.73, "lowest_empty": -1.43}, "HSE06-D3(BJ)": {"highest_filled": -8.57, "lowest_empty": -1.24}}}}, "precursor_on_the_clean_surfaces": {"SiOCH": {"cell": "1.45 nm², 109 atoms before the gas, 1×1 k-points and 540 eV", "whole_molecule": {"held_by": "no bond or hydrogen bond, going by distances", "shortest_distances_Å": {"its C to the face's H": 2.1}, "bader_charge_of_the_bound_molecule_e": 0.03, "binding_energy_eV": {"r²SCAN+rVV10": -0.84, "rev-vdW-DF2": -0.77, "optB88-vdW": -1.1, "HSE06-D3(BJ)": -0.97, "ωB97M-V": -0.9, "spread": "0.33 eV (39%)"}, "vibrations": "calculated", "desorption": {"log10_prefactor_per_second_at_250_C": 17.3, "log10_rate_constant_per_second": {"r²SCAN+rVV10": [8.6, 10.3, 11.4], "rev-vdW-DF2": [9.3, 10.9, 11.9], "optB88-vdW": [5.5, 7.8, 9.3], "HSE06-D3(BJ)": [7.0, 9.0, 10.3], "ωB97M-V": [7.8, 9.6, 10.8], "spread": [3.8, 3.1, 2.6]}}}, "fastest_reaction_by_r²SCAN+rVV10_at_250_C": {"equation": "O–H* + Ru(EtCp)₂ → O–Ru(EtCp)* + EtCpH", "doubts": ["Some of these results are doubtful; see the notes after them."], "sort": "exchange of its EtCp with the face's O–H", "lengths_at_its_top_Å": {"O–H, parting": 1.24, "H–C, forming": 1.35, "Ru–O, forming": 2.17}, "barrier_eV": {"r²SCAN+rVV10": 2.02, "rev-vdW-DF2": 1.98, "optB88-vdW": 1.91, "HSE06-D3(BJ)": 2.21, "ωB97M-V": 2.35, "spread": "0.44 eV (22%)"}, "top_eV": {"r²SCAN+rVV10": 1.18, "rev-vdW-DF2": 1.2, "optB88-vdW": 0.81, "HSE06-D3(BJ)": 1.24, "ωB97M-V": 1.44, "spread": "0.63 eV (53%)"}, "reaction_energy_with_the_by_product_in_the_gas_eV": {"r²SCAN+rVV10": 1.98, "rev-vdW-DF2": 1.89, "optB88-vdW": 1.57, "HSE06-D3(BJ)": 1.96, "ωB97M-V": 2.02, "spread": "0.45 eV (23%)"}, "desorption_barrier_of_the_by_product_eV": {"r²SCAN+rVV10": 1.73, "rev-vdW-DF2": 1.62, "optB88-vdW": 1.71, "HSE06-D3(BJ)": 1.57, "ωB97M-V": 1.57, "spread": "0.16 eV (9%)"}, "vibrations": "calculated", "log10_prefactor_per_second_at_250_C": 12.2, "notes_on_the_results": {"doubts": ["A stretch of its way has no located saddle, and a higher one may lie there."]}}}}, "inhibitor_on_the_clean_surfaces": {"oxidised Co": {"cell": "1.40 nm², 120 atoms before the gas, 1×1 k-points and 540 eV", "whole_molecule": {"held_by": "1 hydrogen bond between its H and the face's O and 1 hydrogen bond between its O and the face's H", "shortest_distances_Å": {"its H to the face's O": 1.58, "its O to the face's H": 1.8}, "its_most_stretched_bond": "O–H, by 6%", "bader_charge_of_the_bound_molecule_e": -0.06, "binding_energy_eV": {"r²SCAN+rVV10": -0.83, "rev-vdW-DF2": -0.67, "optB88-vdW": -0.78, "HSE06-D3(BJ)": -0.8, "spread": "0.16 eV (19%)"}, "vibrations": "calculated", "desorption": {"log10_prefactor_per_second_at_250_C": 17.3, "log10_rate_constant_per_second": {"r²SCAN+rVV10": [8.3, 10.1, 11.2], "rev-vdW-DF2": [10.1, 11.5, 12.5], "optB88-vdW": [8.9, 10.5, 11.6], "HSE06-D3(BJ)": [8.7, 10.3, 11.5], "spread": [1.8, 1.4, 1.3]}}}, "fastest_reaction_by_r²SCAN+rVV10_at_250_C": {"equation": "OH* + AcOH → OAc* + H₂O", "doubts": ["Some of these results are doubtful; see the notes after them."], "sort": "condensation of its O–H with the face's O–H group", "reaction_energy_with_the_by_product_in_the_gas_eV": {"r²SCAN+rVV10": -0.94, "rev-vdW-DF2": -0.86, "optB88-vdW": -0.93, "HSE06-D3(BJ)": -0.98, "spread": "0.12 eV (13%)"}, "vibrations": "calculated and estimated", "notes_on_the_results": {"doubts": ["No barrier was found on the path to its product, so its rate is an upper limit."]}}, "log10_rate_of_the_fastest_reaction_per_site_per_second": {"r²SCAN+rVV10": [5.5, 5.5, 5.4], "rev-vdW-DF2": [5.5, 5.5, 5.4], "optB88-vdW": [5.5, 5.5, 5.4], "HSE06-D3(BJ)": [5.5, 5.5, 5.4], "spread": [0.0, 0.0, 0.0]}, "other_reactions": [{"equation": "AcOH → OAc* + H*, by O–H scission", "doubts": ["Some of these results are doubtful; see the notes after them."], "notes_on_the_results": {"doubts": ["No barrier was found.", "At 250 °C its product mostly falls back.", "Its reaction energy is that of a lower form of the product, to which no way was calculated."]}}]}, "SiOCH": {"cell": "1.45 nm², 109 atoms before the gas, 1×1 k-points and 540 eV", "doubts": ["Some of these results are doubtful; see the notes after them."], "whole_molecule": {"held_by": "1 hydrogen bond between its O and the face's H and 1 hydrogen bond between its H and the face's O", "shortest_distances_Å": {"its O to the face's H": 1.76, "its H to the face's O": 1.98}, "bader_charge_of_the_bound_molecule_e": 0.01, "binding_energy_eV": {"r²SCAN+rVV10": -0.85, "rev-vdW-DF2": -0.79, "optB88-vdW": -0.95, "HSE06-D3(BJ)": -0.86, "ωB97M-V": -0.85, "spread": "0.16 eV (19%)"}, "vibrations": "calculated", "desorption": {"log10_prefactor_per_second_at_250_C": 17.1, "log10_rate_constant_per_second": {"r²SCAN+rVV10": [8.2, 9.9, 11.1], "rev-vdW-DF2": [8.9, 10.5, 11.5], "optB88-vdW": [7.0, 8.9, 10.2], "HSE06-D3(BJ)": [8.1, 9.9, 11.0], "ωB97M-V": [8.2, 9.9, 11.1], "spread": [1.9, 1.6, 1.3]}}}, "fastest_reaction_by_r²SCAN+rVV10_at_250_C": {"equation": "OH* + AcOH → OAc* + H₂O", "sort": "condensation of its O–H with the face's O–H group", "lengths_at_its_top_Å": {"O–H, parting": 1.18, "Si–O, parting": 1.8, "H–O, forming": 1.21, "Si–O, forming": 1.83}, "barrier_eV": {"r²SCAN+rVV10": 0.83, "rev-vdW-DF2": 0.84, "optB88-vdW": 0.92, "HSE06-D3(BJ)": 0.91, "ωB97M-V": 0.94, "spread": "0.11 eV (13%)"}, "reaction_energy_with_the_by_product_in_the_gas_eV": {"r²SCAN+rVV10": 0.08, "rev-vdW-DF2": 0.09, "optB88-vdW": 0.02, "HSE06-D3(BJ)": 0.06, "ωB97M-V": 0.04, "spread": "0.07 eV"}, "vibrations": "calculated", "log10_prefactor_per_second_at_250_C": 11.6}, "log10_rate_of_the_fastest_reaction_per_site_per_second": {"r²SCAN+rVV10": [0.1, 0.1, 0.0], "rev-vdW-DF2": [-0.7, -0.6, -0.5], "optB88-vdW": [0.3, 0.2, 0.2], "HSE06-D3(BJ)": [-0.7, -0.6, -0.5], "ωB97M-V": [-1.2, -1.0, -0.9], "spread": [1.5, 1.2, 1.1]}, "other_reactions": [{"equation": "AcOH → OAc* + H*, by O–H scission, opening one of the face's Si–O bonds", "notes_on_the_results": {"doubts": ["At 250 °C its product mostly falls back."]}}], "notes_on_the_results": {"doubts": ["The search for poses also met a reacted state (AcOH → C₂H₄O₂(CH₃)*, with what it took from the face in brackets) at about -1.0 eV in r²SCAN+rVV10, below the bound molecule and every product on the surface that is given. No path to it is given, so the molecule may be held more firmly than these values and rates suggest."]}}}, "inhibitor_layers": {"oxidised Co": {"form": "a layer of C₂H₃O₂ from AcOH, held by O–Co bonds, in place of some of the face's OH (AcOH + OH* → C₂H₃O₂* + H₂O)", "molecules_in_the_cell": 8, "molecules_per_nm2": 5.7, "height_Å": 3.0, "bonds_to_the_face": {"O–Co": {"for_each_molecule": 2.0, "mean_Å": 1.95}}, "share_of_the_face_hidden_from_above": 0.84, "widest_opening_from_above_Å": 1.4, "widest_opening_with_one_missing_Å": 4.0, "energy_of_adding_the_first_eV": {"r²SCAN+rVV10": -0.93, "rev-vdW-DF2": -0.84, "optB88-vdW": -0.92, "HSE06-D3(BJ)": -0.99, "spread": "0.15 eV (16%)"}, "loss_by_H₂": {"equation": "C₂H₃O₂* + H₂ → AcOH + H*", "doubts": ["Some of these results are doubtful; see the notes after them."], "top_eV": {"r²SCAN+rVV10": 0.81, "rev-vdW-DF2": 0.81, "optB88-vdW": 0.82, "HSE06-D3(BJ)": 0.86, "spread": "0.05 eV (6%)"}, "note": "In r²SCAN+rVV10 its top is crossed far faster than this, and the rate is set by the escape of what leaves.", "reaction_energy_with_the_by_product_adsorbed_eV": {"r²SCAN+rVV10": 0.57, "rev-vdW-DF2": 0.5, "optB88-vdW": 0.53, "HSE06-D3(BJ)": 0.57, "spread": "0.07 eV (12%)"}, "reaction_energy_with_the_by_product_in_the_gas_eV": {"r²SCAN+rVV10": 2.08, "rev-vdW-DF2": 1.48, "optB88-vdW": 1.77, "HSE06-D3(BJ)": 2.03, "spread": "0.60 eV (29%)"}, "vibrations": "calculated", "log10_rate_per_molecule_per_second": {"r²SCAN+rVV10": [-16.4, -11.6, -8.3], "rev-vdW-DF2": [-9.3, -5.8, -3.6], "optB88-vdW": [-12.7, -8.6, -5.8], "HSE06-D3(BJ)": [-15.8, -11.1, -7.9], "spread": [7.1, 5.8, 4.7]}, "notes_on_the_results": {"doubts": ["A stretch of its way has no located saddle, and a higher one may lie there.", "Its saddle is very loose, or another motion's."]}}}, "SiOCH": {"form": "a layer of C₂H₃O₂ from AcOH, held by O–Si bonds, in place of some of the face's OH (AcOH + OH* → C₂H₃O₂* + H₂O)", "doubts": ["Some of these results are doubtful; see the notes after them."], "molecules_in_the_cell": 1, "molecules_per_nm2": 0.7, "height_Å": 2.2, "bonds_to_the_face": {"O–Si": {"for_each_molecule": 1.0, "mean_Å": 1.66}}, "share_of_the_face_hidden_from_above": 0.12, "widest_opening_from_above_Å": 12.2, "face's_protons_left_in_the_cell": {"O–H": 1}, "energy_of_adding_the_first_eV": {"r²SCAN+rVV10": 0.01, "rev-vdW-DF2": 0.06, "optB88-vdW": -0.03, "HSE06-D3(BJ)": 0.01, "ωB97M-V": -0.04, "spread": "0.10 eV"}, "loss_by_H₂": {"equation": "C₂H₃O₂* + H₂ → AcOH + H*", "top_eV": {"r²SCAN+rVV10": 1.41, "rev-vdW-DF2": 1.36, "optB88-vdW": 1.42, "HSE06-D3(BJ)": 1.37, "ωB97M-V": 1.59, "spread": "0.23 eV (16%)"}, "reaction_energy_with_the_by_product_in_the_gas_eV": {"r²SCAN+rVV10": 1.08, "rev-vdW-DF2": 0.92, "optB88-vdW": 1.07, "HSE06-D3(BJ)": 0.93, "ωB97M-V": 1.06, "spread": "0.16 eV (15%)"}, "vibrations": "calculated", "log10_rate_per_molecule_per_second": {"r²SCAN+rVV10": [-14.5, -11.2, -8.9], "rev-vdW-DF2": [-13.9, -10.6, -8.4], "optB88-vdW": [-14.7, -11.3, -8.9], "HSE06-D3(BJ)": [-14.0, -10.7, -8.5], "ωB97M-V": [-16.7, -12.9, -10.3], "spread": [2.8, 2.3, 1.9]}}, "notes_on_the_results": {"doubts": ["The layer that we call full hides 12% of the face, not counting the face's own groups, and has an opening 12.2 Å wide. Molecules in another form might fill that."]}}}, "precursor_on_a_full_layer": {"oxidised Co": {"cell": "1.40 nm², with 160 atoms in the slab and its layer, 1×1 k-points and a cutoff of 540 eV", "not_searched": ["The layer leaves no site for exchange of its EtCp with the face's O–H.", "The clean face's reaction Ru(EtCp)₂ → Ru(EtCp)* + EtCp* wasn't searched here."], "whole_molecule": {"held_by": "no bond or hydrogen bond, going by distances", "shortest_distances_Å": {"its Ru to an inhibitor's H": 3.05}, "height_of_its_Ru_above_the_undisturbed_layer's_highest_heavy_atom_Å": 3.0, "bader_charge_of_the_bound_molecule_e": 0.02, "binding_energy_eV": {"r²SCAN+rVV10": -0.65, "rev-vdW-DF2": -0.55, "optB88-vdW": -0.83, "HSE06-D3(BJ)": -0.64, "spread": "0.28 eV (43%)"}, "vibrations": "estimated", "desorption": {"log10_rate_constant_per_second": {"r²SCAN+rVV10": [11.9, "at once", "at once"], "rev-vdW-DF2": ["at once", "at once", "at once"], "optB88-vdW": [9.7, 11.4, 12.5], "HSE06-D3(BJ)": [11.9, "at once", "at once"]}}}, "fastest_reaction_by_r²SCAN+rVV10_at_250_C": {"equation": "Ru(EtCp)₂ → C₁₄H₁₇Ru* + H*, by C–H scission", "doubts": ["Its way in between the inhibitors wasn't followed all the way from the gas, and may have a higher point.", "Some of these results are doubtful; see the notes after them."], "sort": "scission of one of its C–H bonds", "lengths_at_its_top_Å": {"C–H, parting": 1.57, "H–O, forming": 1.18, "C–Co, forming": 2.06}, "barrier_eV": {"r²SCAN+rVV10": 2.58, "rev-vdW-DF2": 2.62, "optB88-vdW": 2.66, "HSE06-D3(BJ)": 2.93, "spread": "0.35 eV (14%)"}, "reaction_energy_eV": {"r²SCAN+rVV10": 1.76, "rev-vdW-DF2": 1.86, "optB88-vdW": 1.58, "HSE06-D3(BJ)": 2.12, "spread": "0.54 eV (31%)"}, "vibrations": "estimated", "log10_prefactor_per_second_at_250_C": 12.4, "notes_on_the_results": {"doubts": ["By r²SCAN+rVV10 at 250 °C its product mostly falls back, so its rate rests on the assumed further step, and would be higher if that is quicker.", "Other bonds changed too, or an inhibitor was pushed up, and the energies include that."]}}, "log10_rate_of_the_fastest_reaction_per_site_per_second": {"r²SCAN+rVV10": [-36.0, -31.8, -29.0], "rev-vdW-DF2": [-37.2, -32.8, -29.8], "optB88-vdW": [-33.8, -30.1, -27.5], "HSE06-D3(BJ)": [-40.2, -35.2, -31.9], "spread": [6.4, 5.1, 4.4]}}, "SiOCH": {"cell": "1.45 nm², with 114 atoms in the slab and its layer, 1×1 k-points and a cutoff of 540 eV", "whole_molecule": {"held_by": "no bond or hydrogen bond, going by distances", "shortest_distances_Å": {"its H to the face's O": 2.48}, "height_of_its_Ru_above_the_undisturbed_layer's_highest_heavy_atom_Å": 1.3, "bader_charge_of_the_bound_molecule_e": 0.02, "binding_energy_eV": {"r²SCAN+rVV10": -0.69, "rev-vdW-DF2": -0.62, "optB88-vdW": -0.95, "HSE06-D3(BJ)": -0.8, "ωB97M-V": -0.79, "spread": "0.33 eV (48%)"}, "vibrations": "estimated", "desorption": {"log10_prefactor_per_second_at_250_C": 18.2, "log10_rate_constant_per_second": {"r²SCAN+rVV10": [11.4, 12.7, "at once"], "rev-vdW-DF2": [12.2, "at once", "at once"], "optB88-vdW": [8.3, 10.2, 11.5], "HSE06-D3(BJ)": [10.0, 11.6, 12.7], "ωB97M-V": [10.2, 11.7, 12.8], "spread": [3.9, null, null]}}}, "fastest_reaction_by_r²SCAN+rVV10_at_250_C": {"equation": "O–H* + Ru(EtCp)₂ → O–Ru(EtCp)* + EtCpH", "sort": "exchange of its EtCp with the face's O–H", "lengths_at_its_top_Å": {"O–H, parting": 1.24, "H–C, forming": 1.36, "Ru–O, forming": 2.15}, "barrier_eV": {"r²SCAN+rVV10": 2.41, "rev-vdW-DF2": 2.36, "optB88-vdW": 2.24, "HSE06-D3(BJ)": 2.63, "ωB97M-V": 2.75, "spread": "0.51 eV (21%)"}, "reaction_energy_with_the_by_product_in_the_gas_eV": {"r²SCAN+rVV10": 2.5, "rev-vdW-DF2": 2.48, "optB88-vdW": 2.11, "HSE06-D3(BJ)": 2.48, "ωB97M-V": 2.49, "spread": "0.39 eV (16%)"}, "desorption_barrier_of_the_by_product_eV": {"r²SCAN+rVV10": 1.55, "rev-vdW-DF2": 1.48, "optB88-vdW": 1.63, "HSE06-D3(BJ)": 1.36, "ωB97M-V": 1.36, "spread": "0.27 eV (17%)"}, "vibrations": "estimated", "log10_prefactor_per_second_at_250_C": 13.0}, "log10_rate_of_the_fastest_reaction_per_site_per_second": {"r²SCAN+rVV10": [-25.5, -19.9, -16.1], "rev-vdW-DF2": [-25.3, -19.7, -16.0], "optB88-vdW": [-20.8, -16.1, -13.0], "HSE06-D3(BJ)": [-25.3, -19.7, -16.2], "ωB97M-V": [-25.5, -20.2, -16.9], "spread": [4.7, 4.1, 3.9]}}}, "precursor_on_a_layer_with_one_molecule_missing": {"oxidised Co": {"cell": "1.40 nm², with 155 atoms in the slab and its layer, 1×1 k-points and a cutoff of 540 eV", "not_searched": ["The clean face's reaction Ru(EtCp)₂ → Ru(EtCp)* + EtCp* wasn't searched here."], "whole_molecule": {"held_by": "no bond or hydrogen bond, going by distances", "shortest_distances_Å": {"its H to an inhibitor's O": 2.41}, "height_of_its_Ru_above_the_undisturbed_layer's_highest_heavy_atom_Å": 1.2, "bader_charge_of_the_bound_molecule_e": 0.02, "binding_energy_eV": {"r²SCAN+rVV10": -0.85, "rev-vdW-DF2": -0.65, "optB88-vdW": -1.0, "HSE06-D3(BJ)": -0.8, "spread": "0.35 eV (41%)"}, "vibrations": "estimated", "desorption": {"log10_prefactor_per_second_at_250_C": 18.2, "log10_rate_constant_per_second": {"r²SCAN+rVV10": [9.5, 11.2, 12.3], "rev-vdW-DF2": [11.8, "at once", "at once"], "optB88-vdW": [7.7, 9.7, 11.1], "HSE06-D3(BJ)": [10.0, 11.6, 12.7], "spread": [4.1, null, null]}}}, "fastest_reaction_by_r²SCAN+rVV10_at_250_C": {"equation": "Ru(EtCp)₂ → C₁₄H₁₇Ru* + H*, by C–H scission, and then H₂O leaves to the gas", "doubts": ["Some of these results are doubtful; see the notes after them."], "sort": "scission of one of its C–H bonds", "lengths_at_its_top_Å": {"C–H, parting": 1.44, "H–O, forming": 1.21, "C–Co, forming": 2.19}, "barrier_eV": {"r²SCAN+rVV10": 1.62, "rev-vdW-DF2": 1.63, "optB88-vdW": 1.62, "HSE06-D3(BJ)": 1.79, "spread": "0.17 eV (10%)"}, "reaction_energy_with_the_by_product_in_the_gas_eV": {"r²SCAN+rVV10": 1.93, "rev-vdW-DF2": 1.96, "optB88-vdW": 1.66, "HSE06-D3(BJ)": 2.05, "spread": "0.39 eV (20%)"}, "desorption_barrier_of_the_by_product_eV": {"r²SCAN+rVV10": 1.3, "rev-vdW-DF2": 1.11, "optB88-vdW": 1.17, "HSE06-D3(BJ)": 1.22, "spread": "0.19 eV (15%)"}, "vibrations": "calculated and estimated", "log10_prefactor_per_second_at_250_C": 12.7, "notes_on_the_results": {"doubts": ["Other bonds changed too, or an inhibitor was pushed up, and the energies include that."]}}, "log10_rate_of_the_fastest_reaction_per_site_per_second": {"r²SCAN+rVV10": [-21.0, -16.7, -13.8], "rev-vdW-DF2": [-21.4, -17.0, -14.0], "optB88-vdW": [-17.9, -14.1, -11.6], "HSE06-D3(BJ)": [-22.5, -17.8, -14.7], "spread": [4.6, 3.7, 3.1]}}, "SiOCH": "The cell holds one molecule, so this is the clean surface."}, "comparison": {"about": "These are calculated steps on ideal slabs, and no forecast of whether or where a film grows, even where the methods agree. A rule that we built on such steps called 22 of 50 published cases of selective deposition rightly (44%), where always saying “no selectivity” gets 25. What follows comes from the same states as the rates above. The precursor's uptake is how often an empty site gains it for at least a second. Where the bound molecule stays that long, every collision is assumed to count, less any that a calculated saddle before that state turns back. Otherwise it's the collisions times the chance of its likeliest reaction that leaves its central atom there. It has a range where a product can fall back or carry that atom off, or where the whole molecule, if it ignored its neighbours, would fill most sites but leaves within a second, as the further step that uses that state up takes a second or no time. Where r²SCAN+rVV10 has a by-product leave within that second, its calculated exit is the further step, and gives no range. By our own criterion the inhibitor stays where a lone molecule takes the layer's form within 100 s at 100 Pa, and then can't return to the gas within a second. A form that loses an H to a metal, or an acidic one to a bare metallic nitride's N or a metal's adsorbed O (whose hop to the metal is assumed), stays instead unless it's over 0.2 eV uphill in free energy, with that H adsorbed or gone as H₂ at 0.1 Pa, and always where we lack the H's energy. The layer is then taken to be complete, unless heat removes one of its molecules, or takes one over the top of a scission on a metal (other than a β hydrogen's), within a second, which may only thin it, and the precursor then has no rate. Nor has it where a form that wouldn't last crosses such a top, or loses one of two fragments other than H, sooner than it returns to the gas. Otherwise, where no form stays the surface is taken to be clean, though a few molecules may still break there, and where only another form does, whose layer wasn't calculated, the precursor has no rate. A layer is full by our own cut-off on what a further molecule gains, and a missing molecule's site is as it was before the inhibitor came. Further bonds, cross-links and reactions of a molecule's leftover ligands are left out, and only a few sorts of loss were searched. A form that has given off a by-product is assumed not to return, though on a hydroxylated oxide it might, by taking a neighbouring OH's proton.", "the_inhibitor's_fate": {"oxidised Co": {"note": "These leave out its decomposition, which has no calculated rate.", "r²SCAN+rVV10": ["stays", "stays", "stays"], "rev-vdW-DF2": ["stays", "stays", "stays"], "optB88-vdW": ["stays", "stays", "stays"], "HSE06-D3(BJ)": ["stays", "stays", "stays"]}, "SiOCH": {"note": "These leave out its decomposition, which has no calculated rate.", "r²SCAN+rVV10": ["stays", "stays", "stays"], "rev-vdW-DF2": ["stays", "stays", "stays"], "optB88-vdW": ["stays", "stays", "stays"], "HSE06-D3(BJ)": ["stays", "stays", "stays"], "ωB97M-V": ["stays", "stays", "stays"]}}, "log10_of_the_precursor's_uptake_on_oxidised Co_over_that_on_SiOCH": {"without the inhibitor": {"r²SCAN+rVV10": ["11.7 to 15.6", 12.4, 9.8], "rev-vdW-DF2": ["13.1 to 16.1", 12.7], "optB88-vdW": ["9.9 to 13.6", 10.9, 8.9], "HSE06-D3(BJ)": ["12.6 to 15.9", 12.1, 9.5]}}, "at_250_C": {"the inhibitor": "By r²SCAN+rVV10, on oxidised Co the inhibitor stays, and on SiOCH it stays. On oxidised Co no rate is given for the layer's loss by heat. On SiOCH the layer that we call full hides only 12% of the face, not counting any groups of the face's own. On SiOCH no rate is given for the layer's loss by heat.", "without the inhibitor": "By r²SCAN+rVV10, on oxidised Co the precursor is taken up by reacting (Ru(EtCp)₂ → C₁₄H₁₇Ru* + H*, by C–H scission, and then H₂O leaves to the gas, taking the face's OH with it (one of its paths)), at about 10^-2 s⁻¹. On oxidised Co part of that reaction's way has no calculated top, so the rate may be too high. On SiOCH the precursor is taken up by reacting (O–H* + Ru(EtCp)₂ → O–Ru(EtCp)* + EtCpH), at under 10^-10 s⁻¹. On SiOCH part of that reaction's way has no calculated top, so the rate may be too high. Its calculated uptake is at least tenfold faster on oxidised Co by all 4 methods."}}, "run_times": {"about": "Measured hours of all the calculations that this pair draws on, most of which other records share. A card is a GPU.", "programs": ["dft", "dft", "PET-MAD-S 1.6.0", "PET-OMat-S 1.0.0", "simple-dftd3 1.7"], "r²SCAN+rVV10": {"core_hours": 1593.24, "card_hours": 5.34}, "rev-vdW-DF2": {"core_hours": 85.07}, "optB88-vdW": {"core_hours": 84.63}, "HSE06-D3(BJ)": {"core_hours": 240.63, "card_hours": 0.72}, "ωB97M-V": {"core_hours": 6.27, "card_hours": 0.33}, "searches, and other runs": {"core_hours": 641.11, "card_hours": 0.39}}}